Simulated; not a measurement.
{"material": "VNi₂Ga on InAlAs₂(001)", "family": "metallic compounds on III–V and II–VI semiconductors", "design": {"semiconductor": "InAlAs2", "face": "(001)", "contact": "VNi2Ga"}, "name": "VNi₂Ga on InAlAs₂(001)", "semiconductor": "InAlAs2", "semiconductor_face": "(001)", "contact": "VNi2Ga", "contact_structure": "relaxed from COD 1522462", "contact_space_group": "Fm-3m", "spin": "none, so any magnetic order is left out", "terminating_element": null, "segregated_element": null, "method": "Periodic cells of alternating semiconductor and contact, each with two interfaces and its own orientation of the contact, which takes the strain. The learned potential PET-MAD chose each cell's endings and arrangement. Our DFT code then relaxed all but the semiconductor's middle in r²SCAN (PAW, 480 eV). A barrier joins r²SCAN's Fermi level to the bulk's HSE06 band edges through the electrostatic potential in that middle, with spin–orbit coupling in the valence edge. It and the interface energy are means of the cell's two interfaces. The interface energy is against the bulk semiconductor and the strained contact, whose strain energy is the learned potential's, at the chemical potentials given, which are in the middle of any range that is left free, and against the pure element for any added atoms. That with no reservoir has each cell at the potentials that favour it least, of those that the two crystals allow with the difference between the two mixed elements held as given. A relaxation has settled once its forces are under 0.12 eV/Å and the next step promises under 0.03 eV, or once they are under 0.35 eV/Å and two steps have gained under 0.03 eV.", "check_against_measurements": {"summary": "This method failed its comparison with measurements on such contacts. Against 47 published barriers of cleanly laid contacts on III–V crystals, nearly all pure metals and two on an antimony-covered face, it was 0.30 eV off (root mean square), and 0.19 eV too low on average. The difference between two contacts on one crystal was 0.22 eV off, which is worse than the 0.17 eV of predicting none, though the difference between two semiconductors under one metal did beat that. These compounds, the ordered alloys and interface energies are unchecked. So these values are this method's, and aren't known to be a real contact's.", "properties": {}}, "notes": ["with one cell, the barrier is that of the arrangement found, and another search could give a different one", "arsenic's chemical potential is against its layers as r²SCAN relaxed them, which lie much further apart than in grey arsenic", "every interface is clean and at 0 K; the search lets the outer 3 to 4 Å of each crystal mix, which for a reactive metal can take up most or all of the contact, as that may be only 11 Å thick", "the search is short and can miss the lowest arrangement, and the barriers have no image lowering or band bending", "the k-mesh is shifted to leave out the zone's centre, so states at a band's very edge aren't sampled; a negative barrier means that the Fermi level lies in the band, and its size is rough", "VASP supplied the band edges' small steps from the k-mesh to the true extrema, and the spin–orbit shift", "the two mixed elements' chemical potentials differ as the energies of formation of InAs and AlAs do, or as nearly as the contact allows", "InAlAs₂ is an ordered crystal, which stands for the alloy with equal parts"], "caution": "Some of these results are doubtful; see the notes after them.", "electron_barrier_eV": 0.16, "hole_barrier_eV": 1.2, "hse06_band_gap_eV": 1.36, "interface_energy_J_per_m2": 0.39, "interface_energy_with_no_reservoir_J_per_m2": 0.94, "values_are": "means over the cells", "cells_without_a_result": 0, "barrier_standard_error_eV": 0.14, "barrier_standard_error_is": "from the 0.14 eV by which such a contact's cells usually scatter", "chemical_potentials_against_the_elements_eV": {"In": -0.37, "Al": -0.85, "As": -0.37, "V": -0.41, "Ni": -0.2, "Ga": -0.41}, "cells": [{"contact_face": "(100)", "contact_strains_percent": [2.4, 2.4], "area_angstrom2": 69.1, "formula": "Al16As36Ga16In16Ni40V16", "electron_barrier_eV": 0.16, "hole_barrier_eV": 1.2, "interface_energy_J_per_m2": 0.39, "rough_electron_barriers_at_the_semiconductors_upper_and_lower_faces_from_the_field_in_its_middle_eV": [0.26, 0.06], "k_mesh": [4, 4, 1], "largest_force_eV_per_angstrom": 0.041, "relaxation_settled": true, "thickest_mixed_layer_angstrom": 0.0, "contact_atoms": 72, "contact_atoms_over_3.6_angstrom_from_the_semiconductors": 48, "structure_from_the_learned_potential": {"lattice_angstrom": [[8.311, 0.0, 0.0], [0.0, 8.311, 0.0], [2.077, 2.059, 37.156]], "species": ["Ni", "Ni", "Ni", "Ni", "Ni", "Ni", "Ni", "Ni", "V", "V", "V", "V", "Ga", "Ga", "Ga", "Ga", "Ni", "Ni", "Ni", "Ni", "Ni", "Ni", "Ni", "Ni", "As", "As", "As", "As", "In", "In", "In", "In", "As", "As", "As", "As", "Al", "Al", "Al", "Al", "As", "As", "As", "As", "In", "In", "In", "In", "As", "As", "As", "As", "Al", "Al", "Al", "Al", "As", "As", "As", "As", "In", "In", "In", "In", "As", "As", "As", "As", "Al", "Al", "Al", "Al", "As", "As", "As", "As", "In", "In", "In", "In", "As", "As", "As", "As", "Al", "Al", "Al", "Al", "As", "As", "As", "As", "Ni", "Ni", "Ni", "Ni", "Ni", "Ni", "Ni", "Ni", "Ga", "Ga", "Ga", "Ga", "V", "V", "V", "V", "Ni", "Ni", "Ni", "Ni", "Ni", "Ni", "Ni", "Ni", "Ga", "Ga", "Ga", "Ga", "V", "V", "V", "V", "Ni", "Ni", "Ni", "Ni", "Ni", "Ni", "Ni", "Ni", "Ga", "Ga", "Ga", "Ga", "V", "V", "V", "V"], "cartesian_positions_angstrom": [[8.312, 4.151, -15.827], [8.31, 8.307, -15.827], [4.156, 4.15, -15.827], [4.155, 8.302, -15.827], [6.234, 2.079, -15.829], [2.083, 6.235, -15.828], [2.076, 2.079, -15.828], [6.237, 6.234, -15.827], [2.074, 8.312, -14.457], [6.23, 8.313, -14.457], [6.232, 4.157, -14.457], [2.076, 4.158, -14.457], [4.157, 2.072, -14.432], [8.31, 2.075, -14.429], [0.006, 6.23, -14.43], [4.16, 6.228, -14.428], [8.304, 8.307, -13.163], [4.148, 8.306, -13.163], [4.152, 4.148, -13.163], [-0.003, 4.152, -13.163], [2.082, 2.085, -13.134], [6.236, 2.084, -13.13], [6.243, 6.24, -13.13], [2.086, 6.24, -13.126], [6.226, 8.318, -11.892], [2.07, 0.009, -11.892], [6.231, 4.163, -11.892], [2.076, 4.161, -11.892], [2.085, 6.242, -10.194], [6.242, 2.086, -10.192], [6.24, 6.241, -10.192], [2.086, 2.086, -10.19], [4.162, 6.241, -8.615], [8.318, 6.241, -8.615], [4.163, 2.085, -8.614], [8.318, 2.085, -8.614], [0.004, 0.007, -7.249], [0.004, 4.163, -7.249], [4.16, 8.319, -7.249], [4.16, 4.163, -7.249], [6.237, 0.0, -5.916], [6.237, 4.156, -5.916], [2.082, 0.001, -5.916], [2.082, 4.156, -5.916], [6.233, 6.233, -4.298], [6.233, 2.078, -4.298], [2.078, 6.233, -4.298], [2.078, 2.078, -4.298], [0.0, 6.233, -2.695], [0.0, 2.078, -2.695], [4.156, 6.233, -2.695], [4.156, 2.078, -2.695], [0.0, 0.0, -1.348], [0.0, 4.156, -1.348], [4.156, 8.311, -1.348], [4.156, 4.156, -1.348], [6.233, 0.0, 0.0], [6.233, 4.156, 0.0], [2.078, 0.0, 0.0], [2.078, 4.156, 0.0], [6.233, 6.233, 1.603], [6.233, 2.078, 1.603], [2.078, 6.233, 1.603], [2.078, 2.078, 1.603], [0.0, 6.233, 3.206], [0.0, 2.078, 3.206], [4.156, 6.233, 3.206], [4.156, 2.078, 3.206], [0.0, 0.0, 4.554], [0.0, 4.156, 4.554], [4.156, 8.311, 4.554], [4.156, 4.156, 4.554], [6.233, -0.006, 5.911], [6.233, 4.15, 5.911], [2.077, -0.006, 5.911], [2.077, 4.15, 5.911], [6.23, 6.228, 7.501], [2.074, 6.227, 7.501], [2.074, 2.072, 7.501], [6.23, 2.072, 7.501], [8.308, 6.22, 9.112], [4.153, 2.064, 9.112], [4.153, 6.22, 9.113], [8.308, 2.064, 9.113], [4.154, 4.142, 10.439], [4.154, 8.298, 10.439], [8.309, 4.142, 10.439], [8.309, 8.297, 10.439], [6.23, 4.129, 11.835], [2.074, 4.131, 11.835], [2.074, 8.287, 11.835], [6.23, 8.284, 11.835], [4.152, 4.137, 13.062], [8.308, 8.295, 13.062], [8.308, 4.129, 13.063], [4.152, 8.284, 13.063], [2.076, 6.212, 13.124], [6.236, 2.054, 13.124], [6.224, 6.21, 13.124], [2.071, 2.056, 13.124], [8.304, 6.21, 14.377], [4.152, 2.053, 14.377], [4.148, 6.208, 14.389], [8.307, 2.054, 14.39], [2.074, 4.134, 14.407], [6.23, 4.133, 14.407], [2.074, 8.29, 14.407], [6.23, 8.289, 14.407], [4.158, 8.292, 15.77], [0.002, 8.284, 15.771], [4.157, 4.127, 15.771], [0.002, 4.138, 15.771], [6.228, 6.21, 15.784], [2.076, 2.056, 15.784], [2.063, 6.211, 15.784], [6.222, 2.054, 15.784], [6.234, 8.287, 17.164], [6.234, 4.132, 17.164], [2.079, 8.288, 17.164], [2.078, 4.133, 17.165], [8.304, 6.212, 17.185], [8.305, 2.057, 17.183], [4.148, 6.212, 17.183], [4.149, 2.056, 17.185], [2.075, 6.212, 18.553], [2.073, 2.056, 18.553], [6.228, 6.211, 18.553], [6.23, 2.055, 18.553], [8.314, 8.292, 18.551], [8.312, 4.134, 18.553], [4.158, 8.29, 18.552], [4.157, 4.136, 18.552], [4.153, 6.213, 19.944], [4.153, 2.057, 19.943], [8.309, 6.213, 19.943], [8.308, 2.056, 19.944], [6.23, 4.133, 19.925], [6.232, 8.289, 19.925], [2.074, 4.135, 19.925], [2.076, 8.29, 19.925]]}, "structure_relaxed_in_r2scan": {"lattice_angstrom": [[8.311, 0.0, 0.0], [0.0, 8.311, 0.0], [2.081, 2.057, 37.095]], "species": ["Ni", "Ni", "Ni", "Ni", "Ni", "Ni", "Ni", "Ni", "V", "V", "V", "V", "Ga", "Ga", "Ga", "Ga", "Ni", "Ni", "Ni", "Ni", "Ni", "Ni", "Ni", "Ni", "As", "As", "As", "As", "In", "In", "In", "In", "As", "As", "As", "As", "Al", "Al", "Al", "Al", "As", "As", "As", "As", "In", "In", "In", "In", "As", "As", "As", "As", "Al", "Al", "Al", "Al", "As", "As", "As", "As", "In", "In", "In", "In", "As", "As", "As", "As", "Al", "Al", "Al", "Al", "As", "As", "As", "As", "In", "In", "In", "In", "As", "As", "As", "As", "Al", "Al", "Al", "Al", "As", "As", "As", "As", "Ni", "Ni", "Ni", "Ni", "Ni", "Ni", "Ni", "Ni", "Ga", "Ga", "Ga", "Ga", "V", "V", "V", "V", "Ni", "Ni", "Ni", "Ni", "Ni", "Ni", "Ni", "Ni", "Ga", "Ga", "Ga", "Ga", "V", "V", "V", "V", "Ni", "Ni", "Ni", "Ni", "Ni", "Ni", "Ni", "Ni", "Ga", "Ga", "Ga", "Ga", "V", "V", "V", "V"], "cartesian_positions_angstrom": [[8.304, 4.154, -15.803], [8.303, 8.309, -15.803], [4.149, 4.152, -15.803], [4.146, 8.307, -15.803], [6.232, 2.081, -15.824], [2.08, 6.237, -15.824], [2.076, 2.08, -15.824], [6.235, 6.236, -15.823], [2.07, 8.312, -14.452], [6.226, 8.312, -14.452], [6.228, 4.156, -14.452], [2.072, 4.157, -14.452], [4.154, 2.076, -14.432], [8.308, 2.077, -14.431], [0.001, 6.233, -14.431], [4.156, 6.232, -14.43], [8.302, 8.312, -13.187], [4.147, 8.311, -13.187], [4.149, 4.155, -13.187], [-0.006, 4.156, -13.187], [2.077, 2.079, -13.139], [6.232, 2.078, -13.136], [6.236, 6.234, -13.136], [2.08, 6.234, -13.133], [6.222, 8.312, -11.897], [2.067, 0.002, -11.897], [6.226, 4.157, -11.897], [2.07, 4.155, -11.897], [2.081, 6.235, -10.219], [6.238, 2.079, -10.218], [6.236, 6.235, -10.218], [2.082, 2.079, -10.216], [4.157, 6.234, -8.615], [8.314, 6.234, -8.615], [4.159, 2.079, -8.614], [8.314, 2.079, -8.614], [0.002, 0.001, -7.259], [0.001, 4.157, -7.259], [4.157, 8.312, -7.259], [4.157, 4.157, -7.259], [6.235, 0.0, -5.902], [6.235, 4.156, -5.902], [2.079, 0.0, -5.902], [2.079, 4.156, -5.902], [6.233, 6.233, -4.298], [6.233, 2.078, -4.298], [2.078, 6.233, -4.298], [2.078, 2.078, -4.298], [0.0, 6.233, -2.695], [0.0, 2.078, -2.695], [4.156, 6.233, -2.695], [4.156, 2.078, -2.695], [0.0, 0.0, -1.348], [0.0, 4.156, -1.348], [4.156, 8.311, -1.348], [4.156, 4.156, -1.348], [6.233, 0.0, 0.0], [6.233, 4.156, 0.0], [2.078, 0.0, 0.0], [2.078, 4.156, 0.0], [6.233, 6.233, 1.603], [6.233, 2.078, 1.603], [2.078, 6.233, 1.603], [2.078, 2.078, 1.603], [0.0, 6.233, 3.206], [0.0, 2.078, 3.206], [4.156, 6.233, 3.206], [4.156, 2.078, 3.206], [0.0, 0.0, 4.554], [0.0, 4.156, 4.554], [4.156, 8.311, 4.554], [4.156, 4.156, 4.554], [6.233, -0.005, 5.909], [6.233, 4.15, 5.909], [2.078, -0.005, 5.909], [2.078, 4.15, 5.909], [6.233, 6.227, 7.518], [2.077, 6.227, 7.518], [2.077, 2.072, 7.518], [6.232, 2.072, 7.518], [8.31, 6.222, 9.122], [4.155, 2.067, 9.122], [4.155, 6.222, 9.122], [8.31, 2.067, 9.122], [4.156, 4.144, 10.467], [4.157, 8.3, 10.467], [8.312, 4.144, 10.467], [8.312, 8.3, 10.467], [6.234, 4.132, 11.853], [2.078, 4.134, 11.853], [2.078, 8.29, 11.853], [6.234, 8.288, 11.853], [4.156, 4.138, 13.039], [8.312, 8.294, 13.04], [8.312, 4.138, 13.039], [4.156, 8.293, 13.04], [2.074, 6.213, 13.162], [6.23, 2.056, 13.162], [6.23, 6.211, 13.162], [2.075, 2.057, 13.162], [8.308, 6.214, 14.386], [4.153, 2.058, 14.386], [4.152, 6.213, 14.387], [8.309, 2.058, 14.387], [2.078, 4.135, 14.417], [6.234, 4.133, 14.417], [2.078, 8.29, 14.417], [6.234, 8.289, 14.418], [4.158, 8.292, 15.768], [0.002, 8.29, 15.768], [4.157, 4.134, 15.768], [0.002, 4.137, 15.768], [6.23, 6.211, 15.768], [2.075, 2.057, 15.768], [2.072, 6.212, 15.768], [6.229, 2.055, 15.768], [6.235, 8.288, 17.156], [6.234, 4.133, 17.156], [2.08, 8.29, 17.156], [2.078, 4.134, 17.157], [8.309, 6.213, 17.148], [8.309, 2.057, 17.148], [4.153, 6.213, 17.148], [4.153, 2.057, 17.148], [2.075, 6.212, 18.53], [2.072, 2.056, 18.53], [6.228, 6.21, 18.53], [6.23, 2.054, 18.53], [8.315, 8.292, 18.529], [8.312, 4.135, 18.53], [4.158, 8.29, 18.529], [4.157, 4.137, 18.53], [4.153, 6.214, 19.903], [4.152, 2.058, 19.901], [8.308, 6.214, 19.901], [8.307, 2.058, 19.903], [6.234, 4.133, 19.909], [6.235, 8.288, 19.91], [2.078, 4.134, 19.91], [2.08, 8.29, 19.91]]}}], "notes_on_the_results": {"notes": ["in cell 1 the two interfaces together are rich in the semiconductor's anions, as the search could choose among a face's endings and add atoms; a real contact with fewer to draw on could have another barrier", "at electron barriers under 0.08 eV the Fermi level is inside r²SCAN's own conduction band, whose electrons may hold the barrier up", "the search could add or remove atoms at the chemical potentials given, as if from a reservoir, and the interface energy includes what that gained; had the two crystals been their only source, with pure elements left over or the alloy's proportions shifted, the same cells would give 0.94 J/m², or less if those elements reacted in turn", "along (001) this ordered alloy is a stack of pure planes, and the search tried only three of each face's four endings, so which parent compound's layer meets the contact, and a surplus of up to a plane, may come from that limit or from only a slight preference"]}, "run_times": ["structure search with the learned potential PET-MAD, 3 runs (140 to 176 atoms): 789 to 934 s each on 16 vCPUs (AMD EPYC).", "r²SCAN relaxation in our DFT code (140 atoms): 264 s on 16 vCPUs (Intel Xeon).", "r²SCAN single point in our DFT code (140 atoms): 1,957 s on 16 vCPUs (Intel Xeon)."]}